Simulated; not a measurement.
{"formula": "WO3", "space_group": "P4/ncc", "property": "vacancy", "of": {"defect": "W vacancy", "charge": 0}, "method": {"name": "r²SCAN supercell, relaxed in a fixed cell", "program": "our DFT code", "known_error": "In 25 pure metals the vacancy's energy was 0.3 eV from the measured one on average and up to 1.1 eV off, and five vacancies other than O's in compounds with a gap were 0.2 to 1.1 eV too low; no alloy or metallic compound was checked, and of magnetic compounds only two oxides, whose O vacancies were 0.3 and 0.9 eV too high."}, "notes": ["It is in a supercell of 64 atoms that repeats every 10.4 Å.", "In the compound the chemical potential of W is at most its element's, and wherever it is lower, the vacancy costs less by as much.", "Only the neutral defect was calculated, though in a crystal with a gap a charged one may cost less.", "The values leave out spin–orbit coupling.", "The remaining notes are on the crystal's structure and ground state.", "The gap in r²SCAN is typically 20 to 30% too narrow, by our tests."], "caution": "Some of these results are doubtful; see the notes after them.", "values": {"formation_energy_with_its_atom_put_in_its_element_eV": 13.66, "element_as": "bcc W (space group Im-3m)", "change_of_net_moment_muB": 0.0, "is_lower_by_another_search": true}, "structure": {"origin_choice": 2, "cell": {"a": 5.221, "c": 7.947}, "sites": [["W", "4c", 0.25, 0.25, 0.2141], ["O", "4c", 0.25, 0.25, 0.4953], ["O", "8f", 0.0441, 0.9559, 0.25]], "relaxed_in": "r²SCAN", "starting_structure": "a calculated one from the Materials Project"}, "ground_state": {"method": "r²SCAN", "program": "our DFT code", "energy_above_hull_meV_per_atom": 5, "magnetic_order": "none"}, "notes_on_the_results": {"notes": ["With no atom moved, it would take 22.51 eV in a run without spin, and perhaps far less with spin.", "Relaxing moves the nearest atoms: 5 O by between 0.64 Å inwards and 0.08 Å outwards. That counts only the distance from the site, and the whole move is up to 1.83 Å. The distances that shorten by 0.4 Å or more, to under 3.6 Å, are 2 O–O from 2.76 to 1.27 Å, 2 O–W from 4.35 to 3.36 Å, 1 O–O from 2.65 to 2.16 Å, 1 O–O from 3.04 to 2.61 Å, 1 O–O from 4.34 to 2.83 Å, 1 O–O from 3.97 to 2.88 Å and 14 more, which may include new bonds.", "The crystal's gap in r²SCAN is 1.53 eV, and the vacancy leaves 2.0 empty states in it, about 0.8 eV above the valence band.", "The vacancy is set against the supercell relaxed without it, which lies 0.14 eV under the undistorted crystal. One W lies 7.4 Å away, about as far as the supercell reaches, yet its bond to one O, which is 5.6 Å from the defect, goes from 1.95 to 2.06 Å. So the distortion may be that of the defect and its copies together, and a lone one's may differ. A learned potential (PET-OMat) gave DFT its first guess. It also pushed the atoms around this vacancy to look for other minima, and found nine low ones, of which DFT took the five lowest. One of those led DFT to the form that counts. Such a search can miss a still lower one. Six further starting structures for DFT had a new bond or two between the vacancy's anions. Those gave no clearly lower form. Also relaxed: the same site from another pushed guess, 0.02 eV higher (its largest move is O's 1.57 Å and its shortest new contact is O–O at 1.23 Å); the same site from a starting structure with bonded anions, 0.12 eV higher (its largest move is O's 1.96 Å and its shortest new contact is O–O at 1.25 Å); the same site from another pushed guess, 0.33 eV higher (its largest move is O's 1.67 Å and its shortest new contact is O–O at 1.23 Å); the same site from a starting structure with bonded anions, 0.39 eV higher; the same site from a starting structure with bonded anions, 0.69 eV higher; the same site from a starting structure with bonded anions, 2.78 eV higher; the same site from a starting structure with bonded anions, 3.17 eV higher; the same site from the undistorted crystal, 5.33 eV higher.", "Our separate study of its charges, by VASP in the same functional, gave the neutral vacancy 13.30 eV against its element. So a lower form may have been missed here, though that study's supercell and single k-point may account for a few tenths of an eV.", "The remaining notes are on the crystal's structure and ground state.", "The crystal lies 5 meV per atom above another structure of this formula, a measured one (COD 2106293) in space group P-1."]}, "run_times": {"this_property": ["The learned potential PET-OMat, relaxations of a supercell with a vacancy (63 atoms, 1 defect position): 3.0 min on 16 vCPUs (AMD EPYC).", "Our DFT code, r²SCAN relaxation in a fixed cell, 17 runs (2×2×2 k-mesh): from 34 s (64 atoms, 8 steps) to 2.2 min (63 atoms, 24 steps) on 16 vCPUs (AMD EPYC), summing to 20 min.", "Our DFT code, r²SCAN single point, 30 runs: from 23 s (63 atoms, 16 k-points) to 60 s (63 atoms, 2×2×2 k-mesh, spin-polarised) on 16 vCPUs (AMD EPYC), summing to 19 min.", "Our DFT code, r²SCAN single point, 3 runs: from 8 s (16 atoms, 32 k-points) to 28 s (63 atoms, 2×2×2 k-mesh) on 4 vCPUs (AMD EPYC), summing to 45 s.", "Together these used 11 vCPU-hours.", "Its runs, timed or not, include those on the perfect crystal, but not any shared ones behind its element's energy."]}}